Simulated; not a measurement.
{"formula": "Au3SnP7", "space_group": "P2_1/m", "property": "dielectric response", "method": {"name": "r²SCAN perturbation theory, at 0 K", "program": "dft"}, "notes": ["The indices and the reflectance, at normal incidence, hold well below the gap and above the vibrations, and the polarisability is by Clausius and Mossotti's relation. A single permittivity is a mean over directions, and the single index and the reflectance follow from the mean electronic permittivity. The principal indices are listed lowest first, and the birefringence is their spread.", "Tensors have x along a and y in the plane of a and b, and a Born tensor is that of the atom at its site's listed position, with a row for each direction of the field. An element's sites are numbered in the structure's order.", "The listed frequencies are harmonic, at Γ and transverse, with each degenerate set given once. Stability away from Γ wasn't calculated.", "The values leave out spin–orbit coupling."], "caution": "Some of these results are doubtful; see the notes after them.", "structure": {"cell": {"a": 6.331, "b": 11.06, "c": 6.449, "beta": 108.72}, "sites": [["Au", "2e", 0.0715, 0.25, 0.3157], ["Au", "4f", 0.3146, 0.6, 0.6881], ["Sn", "2e", 0.69, 0.25, 0.9585], ["P", "2e", 0.2635, 0.25, 0.7146], ["P", "4f", 0.1653, 0.0788, 0.8337], ["P", "4f", 0.2004, 0.5882, 0.2908], ["P", "4f", 0.2812, 0.0917, 0.195]], "relaxed_in": "r²SCAN", "starting_structure": "a calculated one from the Materials Project"}, "values": {"static_permittivity": 21.0, "electronic_permittivity": 19.3, "ionic_permittivity": 1.68, "refractive_index": 4.4, "principal_refractive_indices": [4.216, 4.334, 4.627], "birefringence": 0.412, "reflectance_below_the_gap": 0.396, "electronic_polarisability_Å3_per_formula_unit": 43.9, "static_permittivity_tensor": [[20.4, 0, 0], [0, 23.3, 0], [0, 0, 19.3]], "electronic_permittivity_tensor": [[18.7, 0, -0.2], [0, 21.4, 0], [-0.2, 0, 17.8]], "born_charges_e": [{"site": "Au1", "mean": 0.0, "tensor": [[0.18, 0, -0.25], [0, -0.17, 0], [0.15, 0, -0.01]]}, {"site": "Au2", "mean": 0.3, "tensor": [[0.15, 0.19, 0.27], [-0.1, 0.77, -0.09], [-0.23, 0, -0.03]]}, {"site": "Sn", "mean": 2.95, "tensor": [[3.45, 0, 0.31], [0, 2.63, 0], [0.12, 0, 2.75]]}, {"site": "P1", "mean": 0.04, "tensor": [[-0.7, 0, -0.78], [0, 0.8, 0], [-0.74, 0, 0.03]]}, {"site": "P2", "mean": -0.7, "tensor": [[-0.53, 0.09, 0.44], [-0.38, -1.22, 0.53], [0.29, 0.23, -0.35]]}, {"site": "P3", "mean": -0.42, "tensor": [[-0.7, -0.78, -0.41], [-0.32, -0.33, 0.57], [0.13, 0.24, -0.22]]}, {"site": "P4", "mean": -0.68, "tensor": [[-0.39, -0.03, 0.05], [0.09, -0.85, -0.16], [0.03, -0.14, -0.79]]}], "infrared_active_frequencies_cm-1": [49, 60, 60, 72, 76, 83, 96, 104, 143, 143, 155, 162, 171, 199, 225, 230, 286, 315, 322, 338, 343, 355, 406, 413, 435, 442, 448, 449, 455, 461], "permittivity_that_each_adds": [0.07, 0.08, 0.0, 0.08, 0.09, 0.17, 0.07, 0.08, 0.18, 0.23, 0.0, 0.0, 0.27, 0.06, 0.03, 0.12, 0.01, 0.02, 0.01, 0.0, 0.01, 0.01, 0.01, 0.0, 0.01, 0.0, 0.0, 0.01, 0.03, 0.01], "other_optical_frequencies_cm-1": [47, 47, 50, 63, 71, 74, 77, 78, 87, 104, 113, 145, 153, 159, 175, 204, 207, 225, 238, 275, 289, 293, 321, 337, 347, 386, 401, 441, 441, 455, 455, 456, 461], "highest_polar_longitudinal_frequency_cm-1": 462}, "ground_state": {"method": "r²SCAN", "program": "dft", "energy_above_hull_meV_per_atom": 0, "magnetic_order": "none"}, "notes_on_the_results": {"notes": ["The k-mesh may be coarse for the vibrations. It wasn't refined further, since a small error in their forces would change the static permittivity by under 4%.", "The least direct gap is only 0.41 eV in r²SCAN, whose gaps are usually too narrow, so the electronic permittivity and the figures that grow with it may be too large. In our tests r²SCAN's ε∞ was 7% above measurement in GaAs, but 29% in Cu₂O, whose band edge has d states.", "Of the 1.68 that the ions add to the mean permittivity, 0.27 comes from the vibration at 171 cm⁻¹ (kinetic energy 62% P, 25% Sn and 13% Au), 0.23 from that at 143 cm⁻¹ (73% P and 20% Sn) and 0.18 from that at 143 cm⁻¹ (54% Sn, 32% P and 13% Au). The lowest vibration that adds 0.1 or more is at 83 cm⁻¹ (80% Au and 11% P), and adds 0.17. The polar vibrations' mean frequency, weighted by what each adds and taken over inverse squares, is 112 cm⁻¹. That leaves out those under 60 cm⁻¹, which together add only 0.07.", "The lowest optical vibration's kinetic energy is 98% Au, and the highest one's 100% P.", "With so narrow a gap the electronic permittivity can be far off.", "The structure's symmetry forbids piezoelectricity.", "The remaining notes are on the crystal's structure and ground state.", "In r²SCAN, a gap as narrow as this crystal's is often half the real one, or less."], "on_the_method": {"known_error": "In our tests against measurements, in r²SCAN, electronic permittivities over 5, in transition metals' compounds, were typically 16% too high (12 crystals), and static ones from 20 to 40 were 16% off (20, mostly measured at room temperature)."}}, "run_times": {"this_property": ["r²SCAN DFPT Γ-point phonons, permittivity and Born charges with their ground state (22 atoms, 108 k-points, further k-points of its own for the field's response): 6.2 min on 16 vCPUs (AMD EPYC)."]}}